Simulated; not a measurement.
{"formula": "NaUGeO5", "space_group": "C2/c", "property": "magnetic ordering temperature, exchange couplings and magnons", "method": {"name": "r²SCAN+U (U = 1 eV on uranium) fit to collinear orders' energies, with a classical Monte Carlo", "program": "The DFT code and UppASD 6.0.2", "known_error": "Our tests had too few crystals with such spins to give its error."}, "notes": ["These values belong to the calculated collinear order, which may well not be the real one, and another order would have others.", "The couplings are from the energies of collinear orders, with the relaxed crystal held. 16 runs were made, in cells of up to 32 atoms. The k-meshes have 24 to 45 points.", "The Curie–Weiss temperature is much rougher than an ordering temperature, and can have the wrong sign where couplings compete.", "With the same couplings, quantum spins S would have mean-field and Curie–Weiss temperatures (S + 1)/S times as large as these classical ones.", "With a U the couplings and magnons may still be too strong. Classical spins order too low, which can hide that in the temperature.", "The remaining notes are on the crystal's structure and ground state.", "The ground state's moments on uranium are the spins alone, without the orbital moments that spin–orbit coupling brings. The real moments on uranium, and their order, may be quite different, or they may vanish.", "In our tests on UO₂, CeO₂ and CeF₃, the gap in r²SCAN+U was about 1 to 3 eV too narrow (against the measured gaps in Chen and Kaltsoyannis, J. Phys. Chem. C 126, 11426, 2022; Lukens et al., Chemical Science, 2023; and Itoh et al., Journal of Luminescence, 2009).", "With spin–orbit coupling a gap in r²SCAN+U is usually too narrow, so it needn't be nearer the real one than the gap without.", "r²SCAN+U can choose the wrong magnetic order, or give one to a crystal that really has none."], "caution": "Some of these results are doubtful; see the notes after them.", "values": {"neel_temperature_K": null}, "structure": {"cell": {"a": 7.099, "b": 9.297, "c": 7.845, "beta": 114.08}, "sites": [["Na", "4e", 0, 0.334, 0.25], ["U", "4a", 0, 0, 0], ["Ge", "4e", 0, 0.68, 0.25], ["O", "4e", 0, 0.0819, 0.25], ["O", "8f", 0.107, 0.2101, 0.6303], ["O", "8f", 0.1814, 0.4365, 0.9086]], "relaxed_in": "r²SCAN+U (U = 1 eV on uranium)", "starting_structure": "a calculated one from the Alexandria database"}, "ground_state": {"method": "r²SCAN+U", "program": "dft", "energy_above_hull_meV_per_atom": 0, "magnetic_order": "antiferromagnetic"}, "notes_on_the_results": {"notes": ["Because of the f moments of U, none of the figures below is given as a value.", "They are fitted to E = −Σ J e·e over pairs of unit vectors, so a positive J favours parallel spins. There are 7 couplings, out to 7.8 Å, which take in those of longer bonds. The fit has no separate term for one bond within that reach, at 7.81 Å, so its coupling is either missing or taken in by others. The fit misses the energies by 0.00 meV per spin, where those energies span 3.9 meV per spin. The spins are U 1.0 μB, by the orders' net moments. Spin–orbit coupling is left out, and the functional describes the f moments of U badly, so what follows may be far from the truth. One of the orders lies 0.19 meV per spin below the calculated order.", "The chief couplings in meV, each with the first atom's number of such neighbours and how their spins lie: U–U −1.86 (2 at 3.92 Å, opposed), −0.07 (2 at 5.85 Å, parallel), 0.00 (2 at 5.85 Å, parallel), +0.01 (4 at 6.18 Å, opposed), −0.04 (2 at 6.56 Å, opposed), 0.00 (2 at 7.10 Å, parallel), +0.03 (2 at 7.85 Å, parallel).", "All of one atom's couplings add up to: U +3.68 meV. In such a sum each counts as positive where it favours this order. In the model, parallel spins lie 3.8 meV per spin above this order, with the structure held.", "Cooled in UppASD, the model ends in another collinear order, 0.19 meV per spin below this order. That gain is 9.3% of the cooled state's energy. In that state the U–U pairs at 5.85 Å that are parallel in this order have a mean cosine of −1.00, and the U–U pairs at 6.18 Å that are opposed in this order have a mean cosine of +1.00.", "In a classical Monte Carlo (UppASD) the cooled state orders at 5.5 K, against 16 K in mean field. That state isn't the collinear order that was calculated. The Curie–Weiss temperature is −15 K for these classical spins."]}, "run_times": {"this_property": ["r²SCAN+U single point, 15 runs (spin-polarised): from 19 s (16 atoms, 45 k-points) to 92 s (32 atoms, 24 k-points) on 16 vCPUs (Intel Xeon), summing to 13 min.", "r²SCAN+U single point (16 atoms, 45 k-points, spin-polarised): 53 s on 4 vCPUs (Intel Xeon).", "UppASD, classical Heisenberg Monte Carlo temperature scan with the model's ground state (2 spins and 16 couplings per cell, supercells of some thousands of spins): 33 s on 16 vCPUs (AMD EPYC).", "Together these used 3.6 vCPU-hours."]}}